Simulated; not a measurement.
{"material": "amorphous In₁₉Ge₁₃Se₆₈", "nominal_atomic_percent": {"Ge": 13.0, "In": 19.0, "Se": 68.0}, "how_its_cells_were_made": "A learned potential (a NEP) cooled 6 melts of about 100 atoms (starting temperature 1200 K) at 0.7 K/ps, under 0.3 GPa, and another, PET-MAD, annealed them. VASP, in r²SCAN+rVV10 without spin, then relaxed each glass's atoms and volume at 0 K. The melts were cooled under a load, which was chosen to bring six trial glasses near their measured densities. So fast a quench leaves more disorder than a real glass has, and the composition may really crystallise or unmix.", "cell": "Number 3 of 6. One cell's values scatter about the glass's.", "atoms_in_the_cell": {"Ge": 13, "In": 18, "Se": 66}, "structure": {"method": "A learned potential's quench, last relaxed in r²SCAN+rVV10 by our DFT code.", "cubic_cell_side_angstrom": 14.026, "positions_angstrom": {"Ge": [[8.84, 13.37, 13.67], [7.73, 3.11, 10.13], [1.99, 2.3, 9.73], [0.47, 2.5, 12.99], [7.87, 9.46, 8.06], [3.35, 13.32, 11.42], [3.7, 8.88, 2.86], [9.55, 5.17, 2.13], [7.14, 9.8, 4.11], [7.58, 4.67, 13.18], [3.3, 6.77, 7.63], [13.56, 9.06, 11.94], [12.74, 2.71, 7.72]], "In": [[9.85, 10.59, 10.9], [12.13, 10.57, 7.01], [3.62, 5.46, 4.55], [0.93, 8.6, 6.01], [12.66, 5.41, 1.06], [3.96, 12.37, 5.04], [11.76, 3.82, 4.63], [2.62, 12.13, 0.93], [8.71, 3.11, 6.77], [7.49, 10.7, 0.78], [11.53, 7.52, 4.37], [7.37, 7.12, 10.42], [6.0, 11.19, 10.49], [10.31, 11.69, 3.3], [11.07, 1.56, 12.42], [0.01, 11.3, 3.48], [5.0, 0.64, 8.17], [11.62, 0.19, 5.9]], "Se": [[8.37, 8.73, 5.86], [11.86, 9.58, 2.88], [10.07, 3.36, 10.61], [5.26, 6.4, 6.35], [11.2, 3.42, 2.05], [4.15, 12.26, 7.58], [12.63, 3.91, 12.69], [9.39, 5.96, 4.35], [11.08, 4.44, 7.23], [13.69, 2.18, 5.61], [3.04, 0.21, 13.56], [0.84, 9.14, 13.91], [10.21, 11.95, 6.04], [2.6, 8.98, 7.9], [11.31, 8.89, 12.37], [8.09, 11.69, 8.77], [2.18, 13.09, 3.36], [12.34, 13.42, 3.37], [6.38, 6.62, 12.75], [7.39, 4.41, 1.52], [10.41, 6.82, 0.67], [9.52, 8.22, 9.27], [0.1, 3.72, 9.32], [3.47, 10.98, 11.35], [13.39, 5.8, 3.68], [4.32, 6.68, 2.38], [3.65, 2.84, 8.17], [1.57, 5.86, 6.2], [12.44, 8.0, 6.8], [0.15, 10.74, 10.35], [2.13, 4.41, 1.34], [5.54, 13.94, 10.71], [5.8, 8.76, 8.99], [0.41, 6.9, 11.2], [0.39, 11.36, 6.12], [6.5, 3.71, 5.33], [1.05, 6.07, 0.12], [0.75, 2.35, 1.34], [6.67, 2.7, 12.19], [12.1, 11.47, 9.5], [6.65, 1.78, 3.91], [9.83, 5.1, 12.36], [7.15, 4.95, 8.83], [7.59, 9.92, 12.18], [9.58, 1.37, 0.5], [7.48, 8.51, 2.19], [13.12, 14.02, 0.83], [1.36, 8.85, 3.34], [9.81, 1.75, 4.83], [0.05, 11.44, 0.57], [7.65, 11.99, 3.52], [6.56, 13.05, 0.1], [3.11, 2.9, 4.18], [11.9, 0.68, 8.47], [2.7, 7.48, 11.15], [4.63, 2.21, 2.6], [3.57, 5.79, 9.83], [13.51, 0.37, 12.39], [9.6, 13.38, 11.42], [4.8, 9.77, 4.86], [1.65, 13.98, 9.81], [5.86, 0.17, 5.54], [10.07, 11.53, 0.57], [2.49, 3.17, 11.91], [7.8, 1.35, 8.55], [4.24, 10.11, 0.92]]}}, "density": {"method": "The volume that VASP's r²SCAN+rVV10 gave after the learned potential's quench.", "known_error": "It was about 4% under the measured density in 32 chalcogenide glasses and films.", "g_per_cm3": 4.95}, "thermal_conductivity": {"method": "Calculated by the harmonic theory of Allen and Feldman, in r²SCAN+rVV10 without spin, by our plane-wave PAW DFT code. That relaxed the cell's atoms again at its volume, to 0.003 eV/Å, and found its force constants by perturbation theory, at 300 eV and Γ. They were interpolated to 4×4×4 wavevectors. The long-ranged forces of the Born charges are left out in this cell, where the filled and empty levels at that k-point, which may be a defect's, lie within 0.5 eV, and the levels there are smeared by 0.05 eV. A mode's diffusivity sums its couplings to the others by the heat flux, and we gave that sum's delta function a Gaussian's standard deviation of 0.42 meV, which is four spacings of the lower half of the modes. The modes have Bose–Einstein statistics, and the structure is frozen at every temperature. Anharmonicity, the long free paths of sound waves, any electrons' heat and a film's interfaces are left out.", "known_error": "It usually reads low, and it failed its check on changes. For about 35 chalcogenide glasses and films at room temperature, it gave a median of about 0.75 of the measured value, and 0.6 to 1.15 for eight in ten. Most bulk selenides read about 0.7, as did Ge₂Sb₂Te₅, the best-measured film, while one laboratory's films and two Te-rich glasses mostly read high. It followed the changes among bulk Ge–Ga–Se glasses, but among like tellurides it did worse than assuming none. Other temperatures are unchecked, and many such glasses soften or crystallise below 600 K.", "at_300_k_w_per_m_k": 0.178, "along_x_y_and_z_at_300_k_w_per_m_k": [0.152, 0.176, 0.204], "by_temperature_w_per_m_k": {"100 K": 0.159, "150 K": 0.17, "200 K": 0.174, "250 K": 0.176, "300 K": 0.178, "400 K": 0.179, "500 K": 0.179, "600 K": 0.18}}, "run_times": ["r²SCAN+rVV10 relaxation, perturbation theory and Allen–Feldman sums in our DFT code (97 atoms): 894 s on 16 vCPUs (AMD EPYC)."]}